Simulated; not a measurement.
{"formula": "Zr2CoSi2", "space_group": "C2/m", "property": "electron–phonon coupling and superconductivity", "method": {"name": "An attempt at harmonic phonons and their coupling to the electrons by linear response in r²SCAN, without spin–orbit coupling, and then at the isotropic Eliashberg equations, with an assumed μ* of 0.13, the conventional value (arXiv:cond-mat/9604124), which we take at the phonons' root mean square energy", "program": "dft", "known_error": "In our tests on 39 superconductors it gave 0.3 to 5.5 times the measured transition temperature, and typically 1.3 times, on 20 its λ was typically 1.5 times the value inferred from experiment, and a few metals that hardly superconduct, or don't, got transitions of up to 12 K."}, "notes": ["Spin fluctuations are left out, and if they are strong here they would lower the transition, or remove it.", "The remaining notes are on the crystal's structure and ground state.", "r²SCAN can give a metal moments that are too large, or that the real one lacks, and can choose the wrong order."], "caution": "Some of these results are doubtful; see the notes after them.", "values": {"electron_phonon_coupling_lambda": null, "superconducting_temperature_K": null}, "structure": {"cell": {"a": 9.845, "b": 3.911, "c": 9.452, "beta": 118.49}, "sites": [["Zr", "4i", 0.001, 0, 0.1744], ["Zr", "4i", 0.187, 0, 0.6007], ["Co", "4i", 0.2755, 0, 0.127], ["Si", "4i", 0.3548, 0, 0.9303], ["Si", "4i", 0.4876, 0, 0.6232]], "relaxed_in": "r²SCAN", "starting_structure": "a calculated one from the Materials Project"}, "ground_state": {"method": "r²SCAN", "program": "dft", "energy_above_hull_meV_per_atom": 0, "magnetic_order": "antiferromagnetic"}, "notes_on_the_results": {"notes": ["No value is given. The ground state has moments, which a run in PBEsol didn't keep, and this calculation is of the crystal without them.", "The run's numbers follow all the same. They may be far off.", "The DFT code relaxed the crystal again in r²SCAN, where its volume is 0.6% smaller. Linear response gave its harmonic phonons and their coupling to the electrons, on a mesh that stands for a supercell 12 Å wide. The electrons' smearing of 0.4 eV, with which the phonons were calculated, can hide a weak charge-density wave. For the sums over the Fermi surface, the phonons and their coupling were interpolated onto a much denser mesh.", "Coupling: λ = 0.49, with 0.75 states per eV per atom at r²SCAN's Fermi level. The density of states is averaged over much less than 0.1 eV, and a mean over that range differs from it. The phonons that couple have a logarithmic mean of 22.5 meV and a root mean square of 26.4 meV, so λ⟨ω²⟩ = 339 meV². That product goes inversely as the mass of the atoms that move, so it weighs light atoms most, and compares the strength of scattering only between crystals of like masses. The highest phonon is 52.4 meV.", "Phonons under 21.8 meV give half of λ. By wavevector, the 44% of the zone that couples most strongly gives half. The three lowest of the 30 branches give 18%. By the atoms that move, Zr gives 0.25, Co gives 0.11 and Si gives 0.12.", "Transition: the isotropic Eliashberg equations give 1.5 K with an assumed repulsion of μ* = 0.13 at the phonons' root mean square energy, 2.6 K with 0.10 and 0.73 K with 0.16. McMillan's formula gives 1.7 K, and Allen and Dynes's 1.7 K.", "The anisotropic equations, which let the gap vary over the Fermi surface as it can in a clean crystal, and follow the density of states away from the Fermi level, give 1.8 K. At a quarter of that temperature, the middle 90% of the states at the Fermi level have gaps of 0.21 to 0.32 meV, a spread of 41% of their mean.", "The coupling makes the electrons 1 + λ = 1.49 times as heavy, and with that their heat capacity over the temperature is γ = 13.20 mJ/(mol K²) per formula unit. The bands alone give a plasma energy of E = 2.8 eV and a Fermi speed of v = 0.25 × 10⁶ m/s, in the mean over directions. Without defects, the London penetration depth is then ħc√(1 + λ)/E = 86 nm. Mitrović's fit gives a superconducting gap of Δ = 0.225 meV for the isotropic transition, and so a coherence length of ħv/(πΔ(1 + λ)) = 157 nm.", "With an eighth of the points on the mesh for the Fermi surface, λ comes out within 1%, and the transition within 0.1 K. The full mesh's density of states is within 3% of the converged one. The phonons' own mesh wasn't refined. At q = (0, 0, 0.5), q = (0.5, 0.5, 0), q = (0.5, 0.5, 0.5), q = (0.5, 0.5, −0.5) and q = (1, 0, 0) in the reciprocal axes of the cell that is given, where a distortion would double the primitive cell, the phonons are merely interpolated, so an instability there could be missed."]}, "run_times": {"this_property": ["r²SCAN single point (10 atoms, 64 k-points): 7 s on 4 vCPUs (AMD EPYC).", "r²SCAN single point (10 atoms, 675 k-points): 11 s on 16 vCPUs (AMD EPYC).", "r²SCAN relaxation (10 atoms, 288 k-points, 7 steps): 15 s on 16 vCPUs (AMD EPYC).", "r²SCAN DFPT electron–phonon coupling with its ground state, Boltzmann resistivity and Eliashberg equations (10 atoms, 324 k-points, 12-point q-mesh, 6,144-point fine k- and q-mesh): 42 min on 60 vCPUs (AMD EPYC).", "Together these used 42 vCPU-hours."]}}